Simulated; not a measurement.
{"formula": "Y6NiPt", "space_group": "Pmc2_1", "property": "relaxed structure and formation energy", "method": {"name": "r²SCAN", "program": "dft", "known_error": "On alloys and other crystals with few anions or none in our tests, it missed measured formation enthalpies by 0.05 eV per atom and volumes by 1.5% on average. Its competing phases and elements may have used any of our builds. Put on one zero, their energies agreed within 0.13 meV per atom in nine of ten, but about one magnetic run in fifty ended in another state."}, "notes": ["A learned potential took the relaxation's first steps, and DFT finished it. No distortion of lower symmetry was looked for, except any that an order of spins or orbitals brings, so the crystal may be unstable against one.", "The values with spin–orbit coupling rest on a further run, with no atom moved and the spins started along c. All the others leave it out.", "The hull is built from a list of measured and predicted phases of these elements, in the same method. Most of those were relaxed by a learned potential and then loosely by DFT, which in a few left the potential's cell as it was.", "In our tests the cohesive energies of 22 transition metals missed by 0.4 eV per atom on average, and a compound carries its elements' errors in proportion.", "The states at the Fermi level are averaged over about 0.1 eV.", "A label such as Y1 counts that element's sites, in the structure's order.", "The formation energy is relative to hcp Y (ferromagnetic in r²SCAN, unlike the real metal; the moments lower that metal by about 40 meV per Y atom), ferromagnetic fcc Ni and fcc Pt.", "Our list of phases has no other structure of this formula, so none was compared."], "caution": "Some of these results are doubtful; see the notes after them.", "structure": {"cell": {"a": 9.825, "b": 6.4, "c": 6.978}, "sites": [["Y", "2a", 0, 0.1051, 0], ["Y", "2b", 0.5, 0.3893, 0.0669], ["Y", "4c", 0.1791, 0.431, 0.3667], ["Y", "4c", 0.3113, 0.07, 0.7093], ["Ni", "2a", 0, 0.3041, 0.654], ["Pt", "2b", 0.5, 0.192, 0.4206]], "relaxed_in": "r²SCAN", "before_relaxation": {"source": "a guess, made by putting other elements into another crystal's structure, and relaxing or resizing it with learned potentials", "space_group": "Pmc2_1", "cell": {"a": 9.692, "b": 6.439, "c": 6.999}, "sites": [["Y", "2a", 0, 0.105, 0], ["Y", "2b", 0.5, 0.389, 0.0664], ["Y", "4c", 0.1802, 0.4324, 0.3652], ["Y", "4c", 0.3112, 0.0681, 0.7113], ["Ni", "2a", 0, 0.2997, 0.6518], ["Pt", "2b", 0.5, 0.1968, 0.4214]]}}, "values": {"formation_energy_eV_per_atom": -0.478, "energy_above_hull_meV_per_atom": 3, "cohesive_energy_eV_per_atom": 4.86, "band_gap_eV": 0.0, "states_at_fermi_level_per_eV_per_atom": 0.91, "unenhanced_sommerfeld_coefficient_mJ_per_K2_per_mol_of_atoms": 2.13, "density_g_per_cm3": 5.96, "volume_Å3_per_atom": 27.42, "magnetic_order": "ferromagnetic", "kind_of_order_is_decided_in_this_method": true, "net_moment_μB_per_formula_unit": 1.36, "formation_energy_with_spin_orbit_eV_per_atom": -0.475, "band_gap_with_spin_orbit_eV": 0.0, "states_at_fermi_level_with_spin_orbit_per_eV_per_atom": 0.89, "dimensions_of_bonding": 3, "is_polar": true, "nearest_neighbours_Å": {"Y–Ni": 2.73, "Y–Pt": 2.77}, "neighbours": {"Y1": "2 Ni at 2.73 and 2.83 Å (140° apart) and 10 Y (4 at 3.57, 2 at 3.68 and 4 at 3.74 Å)", "Y2": "2 Pt at 2.77 and 2.87 Å (138° apart) and 10 Y at 3.61 to 3.79 Å", "Y3": "2 Ni at 2.79 and 2.86 Å (99° apart), 10 Y at 3.52 to 3.79 Å and 1 Pt at 3.52 Å", "Y4": "2 Pt at 2.85 and 2.90 Å (96° apart), 1 Ni at 3.43 Å and 10 Y at 3.57 to 3.72 Å", "Ni": "8 Y (6 at 2.73 to 2.86 and 2 at 3.43 Å)", "Pt": "8 Y (6 at 2.77 to 2.90 and 2 at 3.52 Å)"}, "lowest_mixture_of_other_formulas": [{"formula": "Y3Ni", "space_group": "Pnma", "share_of_atoms": 0.5, "formation_energy_eV_per_atom": -0.206, "structure_is_from": "the Materials Project"}, {"formula": "Y3Pt", "space_group": "Pnma", "share_of_atoms": 0.5, "formation_energy_eV_per_atom": -0.756, "structure_is_from": "the Materials Project"}], "energy_above_that_mixture_meV_per_atom": 3}, "notes_on_the_results": {"notes": ["The relaxed crystal is itself among the listed phases, one built by analogy with a form of Y₆CoNi.", "DFT often gives a metal weak moments that the real one lacks, so this one's may not be real."]}, "run_times": {"relaxation_and_ground_state": ["The learned potential PET-OMat, first guess at the structure, which DFT may not use (16 atoms): 13 s on 4 vCPUs (AMD EPYC).", "r²SCAN single point, 2 runs (16 atoms): 31 s (90 k-points, light settings) and 66 s (24 k-points, spin-polarised) on 4 vCPUs (AMD EPYC).", "r²SCAN single point, 12 runs (16 atoms): from 26 s (216 k-points) to 79 s (216 k-points, spin-polarised) on 16 vCPUs (AMD EPYC), summing to 8.3 min.", "r²SCAN relaxation, 2 runs (16 atoms, 6 steps): 32 s (90 k-points) and 1.9 min (96 k-points, spin-polarised) on 16 vCPUs (AMD EPYC).", "r²SCAN single point with band energies (16 atoms, 216 k-points, bands at 116 k-points, spin-polarised): 2.0 min on 16 vCPUs (AMD EPYC).", "r²SCAN single point with density of states (16 atoms, 54 k-points, 432-point k-mesh for the density of states, spin-polarised): 55 s on 16 vCPUs (AMD EPYC).", "r²SCAN+SOC single point with density of states (16 atoms, 54 k-points, 432-point k-mesh for the density of states): 2.8 min on 16 vCPUs (AMD EPYC).", "Together these used 4.5 vCPU-hours."]}}